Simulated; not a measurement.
{"property": "formation energy and charge levels of a defect in a 2D semiconductor or insulator", "host": "monolayer GeSe (puckered)", "formula": "GeSe", "defect": "Bi on a site of Ge", "symbol": "Bi_Ge", "series": ["Atoms on a site of Ge, in monolayer GeSe, with what is put in changing", "Monolayers with Bi on the site of a cation, with the host changing"], "method": "Plane-wave PAW DFT in our DFT code, on a free-standing monolayer that repeats only in its plane, with no symmetry and no vibrations. r²SCAN+rVV10 made 74 rough relaxations in a cell of 48 sites at one k-point, from different sites, remade bonds, random moves and net spins, and from the lowest neutral shapes among 120 relaxations in a learned potential. The search had no starts from the learned potential PET-MAD. In 3,051 other cases its starts gave a neutral form over 0.1 eV (4% of a typical gap) below the other first starts' in 1.0%, and such a form of another defect in 2.4%. That test covered only neutral states. r²SCAN+rVV10 relaxed the lowest few at each charge in the main cell of 100 sites at Γ, and HSE06, which has no dispersion here, relaxed the lowest few of those, and each charge's shape at the next. r²SCAN+rVV10 also tried HSE06's lowest. rev-vdW-DF2 relaxed only r²SCAN+rVV10's lowest, or failing that HSE06's. Each of these three functionals has its own lattice, which is held. Forces were brought under 0.025 eV/Å. The charges from −2 to +2 were tried. The screened hybrid is a single point on HSE06's structure. It is r²SCAN with a share of exact exchange that follows the sheet's calculated screening, from 8% at short range to 100% at long range. Spin–orbit coupling is only in the values that name it, which are single points with any moment along the normal. Each listed charge's lowest state in the main cell was tested by our DFT code's search for lower electronic states. A charged cell is corrected to a lone defect by our own form of the dielectric-slab correction (after Komsa and others, Phys. Rev. X 4, 031044), with r²SCAN+rVV10's static polarisabilities and the far atoms' potentials. The large cell has 196 sites.", "lab_check_and_known_error": "This kind missed its lab check for levels, sites and ionisation energies, and passed it for the type of doping. The levels were measured by tunnelling in Mo and W dichalcogenides on substrates, while these sheets are free, and are themselves uncertain by 0.1 to 0.35 eV. With spin–orbit shifts added, HSE06's one-electron levels missed 21 measured depths by 0.30 eV on average (14% of the gap, against a mark of 10%), mostly by being shallower, and ordered 87% of clearly different pairs rightly. Its charge transition levels missed 12 by 0.29 eV (15%), the screened hybrid's by 0.27 (14%), and both ordered only 55% rightly. HSE06 had the measured type of doping in 24 of 26 cases, and the site, shape or spin in 10 of 14, some of them measured on thicker crystals, and two hosts' ionisation energies missed by 3% on average. Before doubtful measurements were set aside those were 25 of 29, 10 of 15 and, for three hosts, 6%. No formation energy was checked against a measurement. In r²SCAN+rVV10, and mostly in Mo and W dichalcogenides, a cell about twice as large moved formation energies and levels by 0.02 eV on average (under 1% of the mean energy or gap), though a shallow carrier's can move by 0.2. In that functional VASP repeated 49 formation energies to 0.02 eV on average (0.7% of their mean size), and 99 levels to under 0.01 eV (0.3% of the gap). In 59 cases from across this kind, a search with three times the starts found an HSE06 state that was over 0.1 eV lower (4% of a typical gap) at 10 of 195 charges, by up to 0.85 eV, though at none in a Mo or W dichalcogenide.", "definitions": "A defect counts as named while its guests stay near their sites and no other atom leaves its own by most of a bond. Other defects of the same atoms, such as swaps, weren't searched in full. Charge transition levels are thermodynamic, between the lowest shapes and spins found at each charge, and include the weakly screened energy of charging a sheet in vacuum. Of the band gaps, only the screened hybrid's and G₀W₀'s have that energy too, so a level just beyond another method's edge (a negative depth) can be inside a free sheet's gap. The screened hybrid's depths can be a few tenths of an eV too large, as its gap is mostly wider than G₀W₀'s and lacks spin–orbit coupling. A substrate or a dielectric would narrow the gap, and make donors and acceptors shallower. A carrier spreads over the cell if its mean weight on the outer half of the atoms is over 60% of that on all. A charge that is only such a carrier isn't counted, and a method that doesn't hold a charge has no value for its levels. A defect that is positive at mid-gap acts as a donor, and one that is negative as an acceptor, while a neutral one may still be a deep trap. There two charges are given where a level lies within 0.1 eV, and a neutral defect's spread carrier counts as given up. The screening length is 2π times the in-plane polarisability. One-electron levels are Kohn–Sham eigenvalues above that method's valence band, aligned by the far atoms with no charge correction. They're among the ten bands on either side of the last filled one, less those that spread over the cell. Without spin or spin–orbit coupling each holds two electrons. HSE06's solid reservoirs have r²SCAN+rVV10's cells, which are scaled to its own minimum unless they hold layers, chains or molecules. In a limit that is rich in one of the host's elements, the monolayer sets the other's, and no further compound is considered. A method in which the monolayer is unstable against its elements has no such limits. Heights count from the bent sheet, and nearest atoms are in Å from the defect's middle, with z along the normal. Moments are Hirshfeld's. A small v is a vacancy.", "notes": ["At the charge +2, r²SCAN+rVV10 didn't hold a further hole at the defect.", "In r²SCAN+rVV10 the level to the charge -2 lies well inside the conduction band, and isn't listed."], "host_values": {"lattice_constants_Å": {"HSE06": [3.798, 4.605], "r²SCAN+rVV10": [3.765, 4.633], "rev-vdW-DF2": [3.96, 4.285]}, "bonds_in_HSE06_Å": {"Ge–Se": [2.52, 2.57]}, "band_gap_eV": {"HSE06": 1.91, "screened hybrid": 2.65, "r²SCAN+rVV10": 1.61, "rev-vdW-DF2": 1.19, "r²SCAN+rVV10 with spin–orbit coupling": 1.57, "G₀W₀ from r²SCAN, on HSE06's structure": 2.65}, "valence_band_from_the_vacuum_eV": {"HSE06": -5.12, "screened hybrid": -5.51, "r²SCAN+rVV10": -4.99, "rev-vdW-DF2": -4.71, "r²SCAN+rVV10 with spin–orbit coupling": -4.97}, "static_screening_length_in_r²SCAN+rVV10_Å": 46.0, "carriers_trapped_by_the_perfect_sheet": {"about": "In the same cells and methods, the sheet with no defect was searched for a pair of holes or of electrons that traps itself, from joined atoms and broken bonds, and in HSE06 for a single carrier, from a few distortions. A positive depth means that they are lower trapped than in the band, and a negative one that the state is metastable. No barrier to trapping was calculated, and none of this was checked against a measurement.", "states": [{"carriers": "an electron", "structure_in_HSE06": "No bond is made or broken. The largest moment is 0.23 μB, on Ge.", "transition": "(0/-1)", "below_the_conduction_band_eV": {"HSE06": -0.34, "screened hybrid": 0.04}}, {"carriers": "two electrons", "structure_in_HSE06": "Of the host's atoms, these have drawn together: Ge–Ge from 3.94 to 2.61 Å, Ge–Se from 3.45 to 2.61 Å and Ge–Se from 3.45 to 2.74 Å. Of the host's atoms, these have drawn apart: Ge–Se from 2.57 to 3.12 Å, Ge–Se from 2.57 to 3.16 Å and Ge–Se from 2.57 to 3.47 Å. The sheet bends by 0.3 Å across the cell.", "transition": "(0/-2)", "below_the_conduction_band_eV": {"HSE06": -0.17, "screened hybrid": 0.22, "r²SCAN+rVV10": -0.33}}]}, "formation_energy_eV_per_formula_unit": {"HSE06": -0.36, "r²SCAN+rVV10": -0.17, "rev-vdW-DF2": -0.29}}, "formation_energy_when_neutral_eV": {"from solid Bi (R-3m) and diamond-structure Ge": {"HSE06": 0.79, "r²SCAN+rVV10": 0.69, "rev-vdW-DF2": 0.75, "r²SCAN+rVV10 in the large cell": 0.69}, "on the two limits": "They are lower bounds, since a guest's own compounds with the host's elements may form first, which can raise them by several eV.", "Ge-rich, with Bi from solid Bi (R-3m)": {"HSE06": 0.79, "r²SCAN+rVV10": 0.69, "rev-vdW-DF2": 0.75}, "Se-rich, with Bi from solid Bi (R-3m)": {"HSE06": 0.43, "r²SCAN+rVV10": 0.52, "rev-vdW-DF2": 0.46}}, "charge_with_the_Fermi_level_at_mid_gap": {"HSE06": "+1 or 0", "screened hybrid": "+1 or 0", "r²SCAN+rVV10": "+1 or 0", "rev-vdW-DF2": "+1 or 0"}, "charges_stable_within_the_gap": {"HSE06": [1, 0, -1], "screened hybrid": [1, 0, -1]}, "charge_transition_levels": [{"transition": "(+1/0)", "from_the_vacuum_eV": {"HSE06": -4.12, "screened hybrid": -4.25, "r²SCAN+rVV10": -4.26, "rev-vdW-DF2": -4.16, "r²SCAN+rVV10 with spin–orbit coupling": -4.45, "r²SCAN+rVV10 in the large cell": -4.27}, "above_the_valence_band_eV": {"HSE06": 0.99, "screened hybrid": 1.26, "r²SCAN+rVV10": 0.72, "rev-vdW-DF2": 0.55, "r²SCAN+rVV10 with spin–orbit coupling": 0.52, "r²SCAN+rVV10 in the large cell": 0.72}, "below_the_conduction_band_eV": {"HSE06": 0.91, "screened hybrid": 1.4, "r²SCAN+rVV10": 0.88, "rev-vdW-DF2": 0.64, "r²SCAN+rVV10 with spin–orbit coupling": 1.04, "r²SCAN+rVV10 in the large cell": 0.89}}, {"transition": "(0/-1)", "from_the_vacuum_eV": {"HSE06": -3.97, "screened hybrid": -3.92, "r²SCAN+rVV10": -3.91, "rev-vdW-DF2": -3.72, "r²SCAN+rVV10 with spin–orbit coupling": -3.88, "r²SCAN+rVV10 in the large cell": -3.9}, "above_the_valence_band_eV": {"HSE06": 1.14, "screened hybrid": 1.6, "r²SCAN+rVV10": 1.08, "rev-vdW-DF2": 0.99, "r²SCAN+rVV10 with spin–orbit coupling": 1.09, "r²SCAN+rVV10 in the large cell": 1.09}, "below_the_conduction_band_eV": {"HSE06": 0.76, "screened hybrid": 1.06, "r²SCAN+rVV10": 0.53, "rev-vdW-DF2": 0.2, "r²SCAN+rVV10 with spin–orbit coupling": 0.48, "r²SCAN+rVV10 in the large cell": 0.52}}], "agreement_of_the_methods": "HSE06, r²SCAN+rVV10 and rev-vdW-DF2 agree on the sign of the formation energy from the elements, and span 0.10 eV, or 13% of the largest. HSE06, screened hybrid, r²SCAN+rVV10 and rev-vdW-DF2 agree on its charge at mid-gap, though a level lies close to there. From the vacuum, the 4 functionals' (+1/0) levels span 0.14 eV, or 7% of HSE06's gap. From the vacuum, the 4 functionals' (0/-1) levels span 0.25 eV, or 13% of HSE06's gap.", "states": [{"charge": 1, "method": "HSE06", "net_spin_μB": 0, "structure": "One Bi lies 0.05 Å outwards and 0.14 Å sideways from a site of Ge, with 3 Se at 2.66 and 2.73 (×2) Å.", "Bader_charges_e": ["Bi +1.06"], "one_electron_levels_in_the_gap_eV": {"HSE06": ["1.82: empty, 48% on Ge, 36% on Se, 16% on Bi"], "r²SCAN+rVV10 with spin–orbit coupling": ["0.98 (×2): empty"]}, "charge_correction_eV": 0.6, "nearest_atoms": ["Bi 0.00 0.00 1.35", "Se 0.00 0.52 -1.26", "Se -2.01 -1.84 1.27", "Se 2.01 -1.84 1.27", "Se 1.90 2.77 1.15", "Se -1.90 2.77 1.15", "Ge -1.92 -2.42 -1.22", "Ge 1.91 -2.42 -1.23"]}, {"charge": 0, "method": "HSE06", "net_spin_μB": 1, "structure": "One Bi lies 0.42 Å outwards and 0.12 Å sideways from a site of Ge, with 2 Se at 2.74 Å. From it, that site's other neighbours are 1 Se at 3.22 Å. The sheet bends by 0.2 Å across the cell.", "largest_moments_μB": ["Bi 0.62", "Se 0.15"], "Bader_charges_e": ["Bi +0.78"], "one_electron_levels_in_the_gap_eV": {"HSE06": ["0.62: up, filled, 46% on Bi, 36% on Se, 18% on Ge", "1.75: down, empty, 41% on Bi, 31% on Ge, 28% on Se"], "r²SCAN+rVV10 with spin–orbit coupling": ["0.50: filled", "1.00: empty"]}, "nearest_atoms": ["Bi 0.00 0.00 1.68", "Se -2.00 -1.84 1.37", "Se 2.00 -1.84 1.36", "Se 0.00 0.45 -1.51", "Se 1.87 2.67 1.01", "Se -1.87 2.67 1.01", "Ge -1.88 -2.33 -1.13", "Ge 1.88 -2.33 -1.13", "Ge -3.88 -0.05 1.27", "Ge 3.88 -0.05 1.27"], "next_states_found": [{"higher_by_eV": {"HSE06": 0.09}, "net_spin_μB": 1, "structure": "One Bi lies 0.15 Å outwards and 0.22 Å sideways from a site of Ge, with 3 Se at 2.66, 2.75 and 3.16 Å. The sheet bends by 0.2 Å across the cell."}, {"higher_by_eV": {"HSE06": 0.09}, "net_spin_μB": 1, "structure": "One Bi lies 0.30 Å inwards and 0.16 Å sideways from a site of Ge, with 3 Se at 2.72, 2.79 and 2.92 Å. The sheet bends by 0.3 Å across the cell."}]}, {"charge": -1, "method": "HSE06", "net_spin_μB": 0, "structure": "One Bi lies 0.81 Å inwards and 0.33 Å sideways from a site of Ge, with 3 Se at 2.75, 2.87 and 2.92 Å and 1 Ge at 2.84 Å. Of the host's atoms, these have drawn apart: Ge–Se from 2.57 to 3.15 Å. The sheet bends by 0.3 Å across the cell.", "Bader_charges_e": ["Bi +0.62"], "one_electron_levels_in_the_gap_eV": {"HSE06": ["0.32: filled, 45% on Se, 35% on Ge, 20% on Bi"], "r²SCAN+rVV10 with spin–orbit coupling": ["0.27 (×2): filled"]}, "charge_correction_eV": 0.57, "nearest_atoms": ["Bi 0.00 0.00 0.44", "Se 2.23 -1.47 1.10", "Ge -1.53 -1.93 -0.98", "Se 0.27 1.47 -2.00", "Se -1.99 -1.83 1.53", "Ge 2.06 -2.15 -1.31", "Se -1.66 3.22 0.92", "Se 2.10 3.24 0.87", "Ge -3.71 0.03 1.36", "Ge 4.02 0.38 1.06", "Ge -1.85 2.75 -1.56", "Se -3.48 0.71 -1.11"], "next_states_found": [{"higher_by_eV": {"HSE06": 0.03}, "net_spin_μB": 0, "structure": "One Se lies 0.84 Å outwards and 0.69 Å sideways from a site of Se, with 2 Ge at 2.49 Å and 1 Bi at 2.94 Å. One Bi lies 0.91 Å inwards and 0.31 Å sideways from a site of Ge, with 3 Se at 2.83 (×2) and 2.94 Å and 2 Ge at 3.01 and 3.04 Å. Those two sites are 2.53 Å apart. The sheet bends by 0.3 Å across the cell."}]}], "lowest_neutral_shapes_of_the_search": [{"method": "r²SCAN+rVV10, roughly, in the small cell", "above_the_lowest_eV": 0.0, "net_spin_μB": 1, "structure": "One Bi lies 0.40 Å outwards and 0.10 Å sideways from a site of Ge, with 3 Se at 2.74 (×2) and 3.19 Å."}, {"method": "r²SCAN+rVV10, roughly, in the small cell", "above_the_lowest_eV": 0.18, "net_spin_μB": 1, "structure": "One Bi lies 0.05 Å outwards and 0.22 Å sideways from a site of Ge, with 3 Se at 2.74, 2.77 and 3.00 Å."}], "run_times": ["r²SCAN+rVV10 single point in our DFT code (48 atoms): 20 s on 4 vCPUs (AMD EPYC).", "r²SCAN+rVV10 rough relaxations of the search, up to eight in turn, in our DFT code, 18 runs (48 atoms): 79 to 2,187 s each on 4 vCPUs (AMD EPYC 9755).", "relaxations with a learned potential, and not DFT (48 atoms): 4 s on one shared H100.", "r²SCAN+rVV10 single point in our DFT code, 5 runs (100 atoms): 39 to 227 s each on 16 vCPUs (AMD EPYC, AMD EPYC 9755).", "r²SCAN+rVV10 relaxation in our DFT code, 9 runs (100 atoms): 155 to 510 s each on 16 vCPUs (AMD EPYC 9755).", "HSE06 single point in our DFT code (100 atoms): 10 s on one H200.", "HSE06 relaxation in our DFT code, 9 runs (100 atoms): 13 to 32 s each on one H100.", "HSE06 search for a lower electronic state in our DFT code, 5 runs (100 atoms): 31 to 42 s each on one H100.", "r²SCAN+rVV10 search for a lower electronic state in our DFT code, 3 runs (100 atoms): 276 to 384 s each on 16 vCPUs (AMD EPYC 9755).", "screened hybrid single point in our DFT code (100 atoms): 30 s on one H200.", "screened hybrid single point with a search for a lower electronic state in our DFT code, 3 runs (100 atoms): 47 to 96 s each on one H100.", "rev-vdW-DF2 single point in our DFT code (100 atoms): 35 s on 16 vCPUs (AMD EPYC).", "rev-vdW-DF2 relaxation with a search for a lower electronic state in our DFT code, 3 runs (100 atoms): 136 to 346 s each on 16 vCPUs (AMD EPYC 9755).", "r²SCAN+rVV10 spin–orbit single point in our DFT code (100 atoms): 13 s on one H200.", "r²SCAN+rVV10 spin–orbit single point with a search for a lower electronic state in our DFT code, 3 runs (100 atoms): 13 to 34 s each on one H100.", "r²SCAN+rVV10 single point in our DFT code (196 atoms): 13 s on one H100.", "r²SCAN+rVV10 relaxation in our DFT code, 3 runs (196 atoms): 18 to 51 s each on one H100."]}